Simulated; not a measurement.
{"formula": "Rb3AcO3", "space_group": "Imma", "property": "refractive index and optical absorption", "method": {"name": "r²SCAN+rVV10 by independent particles, moved to HSE06's gap, without excitons, local fields, phonons or spin–orbit coupling", "program": "dft", "known_error": "In our tests on 54 crystals with direct gaps over 1.2 eV, it missed the refractive index measured below the gap by 3% on average, while Abbe numbers were about a quarter too high, and absorption near the edge was often only half the measured."}, "notes": ["The onsets share the error of HSE06's gap. In our tests on 150 semiconductors to which it gave 1 to 4 eV, HSE06 missed the measured gap by 0.3 eV on average, and was up to about 1 eV too narrow in ionic ones.", "The remaining notes are on the crystal's structure and ground state.", "With spin–orbit coupling a gap in r²SCAN+rVV10 is usually too narrow, so it needn't be nearer the real one than the gap without."], "caution": "Some of these results are doubtful; see the notes after them.", "values": {"refractive_index_at_long_wavelengths": 1.8, "electronic_permittivity": 3.23, "refractive_index_at_589_nm": 1.86, "refractive_index_at_589_nm_by_polarisation": {"along a": 1.86, "along b": 1.82, "along c": 1.9}, "birefringence_at_long_wavelengths": 0.069, "birefringence_at_589_nm": 0.082, "abbe_number": null, "onset_of_direct_absorption_at_1_per_μm_eV": 3.17, "onset_above_band_gap_eV": 1.1, "onset_of_direct_absorption_at_10_per_μm_eV": 4.04, "direct_absorption_at_589_nm_per_μm": 0, "efficiency_of_an_ideal_solar_cell_0.5_μm_thick_by_direct_absorption_percent": 6.5}, "structure": {"cell": {"a": 7.542, "b": 7.898, "c": 11.62}, "sites": [["Rb", "4e", 0, 0.25, 0.2222], ["Rb", "8f", 0.2502, 0, 0], ["Ac", "4e", 0, 0.25, 0.7788], ["O", "4e", 0, 0.25, 0.9799], ["O", "8g", 0.25, 0.5444, 0.25]], "relaxed_in": "r²SCAN+rVV10", "starting_structure": "a calculated one from the Alexandria database"}, "ground_state": {"method": "r²SCAN+rVV10", "program": "dft", "energy_above_hull_meV_per_atom": 47, "magnetic_order": "none"}, "notes_on_the_results": {"notes": ["Every transition is moved up by 0.98 eV, which makes the least direct gap 2.07 eV, as in HSE06. That is also its band gap.", "The transition across r²SCAN+rVV10's least direct gap, at Γ, is forbidden or nearly so: its Kane energy 2|p|²/m is under 0.01 eV. The first transition at that point whose mean Kane energy is 1 eV or more lies 1.51 eV higher.", "Direct absorption that is under 1 per μm, but can still matter in a thick piece, begins at the least direct gap of 2.07 eV.", "Some polarisation reaches 1 per μm at 2.79 eV, and at 3.54 eV all of them do, a spread of 0.75 eV. By axis, it is first reached at 3.16 eV along a, 2.79 eV along b and 3.54 eV along c.", "Up to 9 eV, the mean ε₂, smoothed by 0.1 eV, has peaks of 2.5 at 4.5 eV, 2.2 at 6.5 eV, 2.3 at 7.3 eV and 2.1 at 8.2 eV.", "The mean index rises by 0.0579 from 656 to 486 nm, for an Abbe number of 14.9, which doesn't count, since the crystal absorbs at or near those wavelengths.", "Sunlight (AM1.5G) offers 13.0 mA/cm² above the band gap of 2.07 eV, of which a film 500 nm thick on a mirror, with no reflection at its front, absorbs 4.0. With only the radiative loss of a perfect absorber with that gap, a film's efficiency would be 6.5%.", "Spin–orbit coupling, which is left out, narrows the least direct gap by 0.24 eV, and may move the onsets by as much.", "The remaining notes are on the crystal's structure and ground state.", "At its size, the gap in r²SCAN+rVV10 is typically 20 to 40% too narrow, by our tests, and can be under half the real one."]}, "run_times": {"this_property": ["HSE06 single point with band energies (14 atoms, 48 k-points, bands at 4 k-points): 35 s on 32 vCPUs (Intel Xeon).", "r²SCAN+rVV10 single point with independent-particle optics, 2 runs (14 atoms, 48 k-points): 59 s (1 k-point for the optics, 46 empty bands) and 11 min (88 empty bands, k·p interpolation between the k-points) on 4 vCPUs (Intel Xeon).", "Together these used 67 vCPU-minutes."]}}